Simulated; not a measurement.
{"material": "amorphous Nb₅₈Zr₄₂ oxide", "family": "optical oxide films and glasses", "design": {"base": "Nb", "second": "Zr", "second_percent": 42, "third": null, "third_percent": 0, "fourth": null, "fourth_percent": 0}, "nominal_atomic_percent": {"Nb": 17.63, "O": 69.6, "Zr": 12.77}, "method": "One cell of this glass, which learned potentials quenched from the melt and DFT then relaxed. One cell's values scatter about the glass's. Springs kept the hot anions from pairing. So fast a quench leaves more disorder than a real glass has, and the composition may really crystallise or unmix. VASP then calculated the cells in r²SCAN+rVV10 at one k-point, without spin. A cell counts as relaxed if no force is over 0.15 eV/Å. A learned potential proposes how the ions follow a strain or a field, and directions in which it slides are pinned. That can leave one cell's modulus a fifth too high. The moduli are Voigt's averages, an upper bound. Neighbours are counted within 1.32 times the cation's usual distance to its three nearest anions, and their means are over the cations. The mean bond length averages each kind of bond's median. The formation energy is from the elements' crystals and molecules, whose runs had their own cutoff and k-meshes, with no correction. The electrons' responses are plain r²SCAN's. The spectrum is of independent electrons on a finer mesh, with the empty bands raised by HSE06's shift. Tauc's line is fitted where α is 30,000 to 200,000 per cm, and no gap is given where it ends well below the cells' lowest transitions. The index is at 633 nm, from ε∞ in a finite field, with that spectrum's dispersion.", "check_against_measurements": {"summary": "Against measurements on dense films and bulk glasses of oxides and oxynitrides, this method's mean error, and its root-mean-square error in a change, were: density 1% low and 5% (45 cases); Young's modulus 18% low and 21% (29 cases); index 1% high and 3% (34 cases); dielectric constant κ 3% low and 37% (76 cases); Tauc gap 13% low and 23% (31 cases, and 1 with no value). Over amorphous materials of all sorts, they were 1% high and 2% for 50 bond lengths, and 1% high and 13% for 53 coordination numbers. No formation energy or thermal conductivity was compared.", "properties": {"density": {"bar": "met", "least_change_taken_as_resolved": "12%"}, "Young's modulus": {"bar": "missed, with an error in a change of 21% (23% among films), against a bar of 11% and 64% for predicting no change", "least_change_taken_as_resolved": "26%"}, "refractive index": {"bar": "missed, with an error in a change of 4.1% among films, against a bar of 3.5% and 19% for predicting no change", "least_change_taken_as_resolved": "7%"}, "dielectric constant κ": {"bar": "missed, with an error in a change of 37% (45% among films), against a bar of 15% and 90% for predicting no change", "least_change_taken_as_resolved": "57%"}, "Tauc gap": {"bar": "missed, with an error in a change of 23%, against a bar of 9% and 39% for predicting no change", "least_change_taken_as_resolved": "26%"}, "mean bond length": {"bar": "missed, with an error in a change of 2.7% among films, against a bar of 2% and 22% for predicting no change", "least_change_taken_as_resolved": "4%"}, "mean coordination number": {"bar": "missed, with an error in a change of 13% (15% among films), against a bar of 10% and 69% for predicting no change", "least_change_taken_as_resolved": "17%"}}}, "known_limit": "In the comparison with measurements, five of nine films with much La or Zr had a calculated κ of 1.6 to 1.8 times the measured one, though two of LaLuO₃ had a third too little. So a rise in κ that comes from adding either may not be real.", "atoms_in_the_cell": {"Nb": 18, "O": 71, "Zr": 13}, "density_g_per_cm3": 4.773, "youngs_modulus_gpa": 99.194, "mean_coordination": 6.161, "mean_bond_length_angstrom": 2.043, "formation_energy_ev_per_atom": -3.17, "bulk_modulus_gpa": 85.626, "shear_modulus_gpa": 37.949, "failures": [], "structure_from_the_learned_potential": {"cubic_cell_side_angstrom": 11.18, "positions_angstrom": {"Nb": [[9.816, 5.563, 9.851], [2.736, 0.918, 8.792], [4.343, 9.134, 10.42], [0.518, 8.685, 7.856], [6.22, 3.055, 4.259], [5.031, 3.568, 10.126], [9.204, 1.226, 4.931], [7.631, 4.152, 1.156], [4.456, 0.847, 1.799], [8.18, 0.398, 2.004], [10.694, 9.588, 2.108], [0.647, 3.383, 8.278], [6.797, 2.797, 7.668], [6.887, 7.367, 6.014], [3.947, 5.869, 4.842], [1.193, 7.43, 0.293], [0.797, 3.823, 4.4], [9.406, 9.886, 10.377]], "O": [[4.972, 1.654, 3.327], [2.991, 8.353, 0.197], [3.337, 7.334, 3.838], [1.621, 1.92, 4.489], [8.123, 10.931, 5.82], [10.604, 6.638, 0.003], [1.182, 3.64, 2.539], [10.186, 2.607, 8.862], [0.949, 10.59, 3.13], [4.361, 7.982, 8.791], [11.125, 9.198, 0.262], [2.318, 8.073, 7.253], [7.855, 4.293, 7.697], [7.678, 4.096, 4.698], [10.849, 8.356, 6.262], [2.641, 9.903, 5.274], [3.864, 10.284, 2.489], [5.442, 1.935, 0.442], [9.079, 4.088, 10.783], [8.812, 2.374, 6.305], [8.542, 6.248, 5.746], [7.2, 0.928, 8.144], [4.864, 10.739, 0.061], [4.408, 5.514, 9.619], [10.212, 8.697, 9.063], [2.128, 4.972, 4.81], [4.696, 4.171, 4.413], [3.905, 6.157, 6.615], [0.071, 3.548, 6.293], [8.233, 8.65, 6.844], [8.418, 5.591, 2.045], [9.21, 10.602, 3.452], [6.364, 4.848, 10.998], [10.347, 5.258, 8.017], [2.646, 1.432, 1.562], [1.385, 7.38, 9.457], [1.524, 1.802, 7.389], [6.05, 2.255, 5.989], [5.831, 8.094, 10.933], [3.41, 0.317, 7.036], [4.337, 1.64, 9.379], [6.364, 3.751, 2.359], [10.34, 0.163, 9.858], [8.146, 0.506, 11.071], [1.164, 8.26, 2.11], [10.408, 2.185, 3.792], [10.423, 0.343, 1.503], [5.19, 3.656, 8.171], [8.216, 6.496, 9.792], [0.945, 10.429, 7.639], [7.724, 1.509, 3.684], [5.351, 10.314, 8.693], [0.122, 2.411, 0.665], [1.851, 5.816, 0.798], [8.87, 9.616, 1.145], [2.017, 4.674, 7.975], [7.876, 8.127, 4.332], [0.477, 4.468, 10.064], [8.482, 2.4, 1.361], [10.2, 8.163, 3.457], [10.689, 0.01, 5.503], [5.792, 6.547, 4.747], [7.78, 9.81, 9.376], [6.813, 2.63, 9.744], [5.634, 9.048, 6.348], [2.873, 10.286, 9.346], [3.558, 3.666, 0.045], [10.406, 5.045, 4.365], [1.722, 2.289, 9.729], [6.464, 6.694, 7.668], [6.497, 11.082, 1.977]], "Zr": [[9.338, 9.338, 5.209], [9.723, 1.968, 10.729], [0.745, 1.441, 2.432], [9.039, 6.505, 3.731], [2.604, 9.158, 3.38], [7.076, 10.187, 7.47], [6.273, 0.612, 10.09], [1.519, 0.39, 5.822], [6.171, 6.609, 9.666], [9.335, 4.437, 6.298], [1.621, 3.772, 0.38], [2.938, 6.354, 8.41], [3.832, 9.492, 7.237]]}}, "structure_relaxed_by_dft": {"cubic_cell_side_angstrom": 11.159, "positions_angstrom": {"Nb": [[9.828, 5.544, 9.847], [2.73, 0.917, 8.771], [4.323, 9.131, 10.416], [0.516, 8.663, 7.849], [6.197, 3.029, 4.274], [5.042, 3.591, 10.046], [9.166, 1.225, 4.936], [7.603, 4.122, 1.144], [4.419, 0.882, 1.772], [8.143, 0.374, 2.003], [10.665, 9.546, 2.103], [0.646, 3.381, 8.263], [6.865, 2.77, 7.652], [6.856, 7.354, 6.001], [3.951, 5.86, 4.824], [1.199, 7.404, 0.298], [0.782, 3.834, 4.398], [9.376, 9.841, 10.365]], "O": [[4.961, 1.667, 3.31], [2.968, 8.382, 0.234], [3.38, 7.332, 3.805], [1.586, 1.926, 4.466], [8.106, 10.912, 5.816], [10.591, 6.619, 0.039], [1.148, 3.646, 2.53], [10.16, 2.619, 8.828], [0.934, 10.565, 3.085], [4.354, 7.993, 8.792], [11.123, 9.189, 0.263], [2.31, 8.054, 7.234], [7.883, 4.306, 7.753], [7.648, 4.094, 4.728], [10.838, 8.348, 6.242], [2.622, 9.893, 5.247], [3.833, 10.309, 2.458], [5.453, 1.978, 0.45], [9.057, 4.076, 10.763], [8.77, 2.375, 6.329], [8.545, 6.259, 5.741], [7.243, 0.909, 8.176], [4.792, 10.779, 0.046], [4.457, 5.525, 9.564], [10.209, 8.645, 9.063], [2.121, 4.982, 4.805], [4.673, 4.139, 4.444], [3.916, 6.184, 6.595], [0.06, 3.539, 6.279], [8.223, 8.626, 6.836], [8.429, 5.544, 2.024], [9.189, 10.588, 3.456], [6.358, 4.856, 10.968], [10.379, 5.268, 8.008], [2.617, 1.509, 1.535], [1.393, 7.352, 9.442], [1.549, 1.816, 7.361], [6.066, 2.195, 5.997], [5.816, 8.119, 10.953], [3.407, 0.315, 7.02], [4.336, 1.652, 9.345], [6.36, 3.762, 2.386], [10.293, 0.145, 9.815], [8.123, 0.454, 11.045], [1.143, 8.209, 2.129], [10.356, 2.192, 3.783], [10.357, 0.339, 1.486], [5.231, 3.645, 8.106], [8.229, 6.491, 9.796], [0.928, 10.415, 7.62], [7.701, 1.506, 3.672], [5.351, 10.31, 8.697], [0.096, 2.403, 0.656], [1.886, 5.794, 0.785], [8.844, 9.546, 1.154], [2.056, 4.636, 8.0], [7.839, 8.121, 4.324], [0.472, 4.451, 10.067], [8.437, 2.365, 1.338], [10.166, 8.148, 3.445], [10.664, 0.027, 5.487], [5.82, 6.475, 4.723], [7.765, 9.692, 9.358], [6.834, 2.64, 9.725], [5.625, 9.023, 6.341], [2.862, 10.251, 9.301], [3.537, 3.662, 11.088], [10.38, 5.045, 4.347], [1.689, 2.252, 9.71], [6.45, 6.683, 7.66], [6.458, 11.049, 1.953]], "Zr": [[9.32, 9.31, 5.204], [9.683, 1.948, 10.7], [0.699, 1.446, 2.425], [8.994, 6.475, 3.716], [2.606, 9.139, 3.355], [7.069, 10.157, 7.474], [6.253, 0.627, 10.089], [1.511, 0.399, 5.812], [6.209, 6.644, 9.669], [9.31, 4.453, 6.318], [1.633, 3.747, 0.409], [2.954, 6.341, 8.391], [3.811, 9.472, 7.222]]}}, "run_times": ["melt and quench on the learned potential PET-MAD-S 1.6 (with VASP's single points, to correct its pressure), 6 runs (102 atoms): 8,045 to 9,606 s each on 4 vCPUs (AMD EPYC).", "r²SCAN+rVV10 relaxation in VASP, 6 runs (102 atoms): 293 to 1,374 s each on 16 vCPUs (AMD EPYC, Intel Xeon).", "r²SCAN response to a field in VASP, 4 runs (102 atoms): 1,147 to 5,376 s each on 16 vCPUs (AMD EPYC, Intel Xeon).", "r²SCAN response to a field in VASP (again, by damped steps, as the Born charges had missed their sum rule), 2 runs (102 atoms): 4,149 to 8,123 s each on 16 vCPUs (AMD EPYC, Intel Xeon).", "r²SCAN+rVV10 force constants in VASP, 4 runs (102 atoms): 280 to 1,205 s each on 16 vCPUs (AMD EPYC, Intel Xeon).", "r²SCAN+rVV10 elastic constants in VASP, 6 runs (102 atoms): 803 to 1,798 s each on 16 vCPUs (AMD EPYC, Intel Xeon).", "HSE06 levels in VASP, 4 runs (102 atoms): 254 to 416 s each on 16 vCPUs (AMD EPYC, Intel Xeon).", "r²SCAN optical spectrum in VASP, 4 runs (102 atoms): 563 to 1,286 s each on 16 vCPUs (AMD EPYC, Intel Xeon)."]}